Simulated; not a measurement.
{"formula": "Tl2HgCl3F", "space_group": "Immm", "property": "refractive index and optical absorption", "method": {"name": "r²SCAN+rVV10 by independent particles, moved to HSE06's gap, without excitons, local fields, phonons or spin–orbit coupling", "program": "dft", "known_error": "In our tests on 54 crystals with direct gaps over 1.2 eV, it missed the refractive index measured below the gap by 3% on average, while Abbe numbers were about a quarter too high, and absorption near the edge was often only half the measured."}, "notes": ["If p, d or f levels of Tl and Hg form a band edge, spin–orbit coupling mixes them, which can shrink the spread between polarisations.", "The onsets share the error of HSE06's gap. In our tests on 150 semiconductors to which it gave 1 to 4 eV, HSE06 missed the measured gap by 0.3 eV on average, and was up to about 1 eV too narrow in ionic ones.", "In our tests on five halides of Tl or Pb, HSE06's gap with the coupling was 0.4 to 1.0 eV narrower than the measured one.", "Coordinates of k are in the reciprocal axes of the conventional cell.", "The remaining notes are on the crystal's structure and ground state.", "Without spin–orbit coupling, the gap in r²SCAN+rVV10 of a halide of Tl or Pb is typically about 10% too narrow.", "With spin–orbit coupling a gap in r²SCAN+rVV10 is usually too narrow, so it needn't be nearer the real one than the gap without."], "values": {"refractive_index_at_long_wavelengths": 2.05, "electronic_permittivity": 4.2, "refractive_index_at_589_nm": 2.13, "refractive_index_at_589_nm_by_polarisation": {"along a": 2.05, "along b": 2.12, "along c": 2.21}, "birefringence_at_long_wavelengths": 0.127, "birefringence_at_589_nm": 0.158, "abbe_number": 17, "onset_of_direct_absorption_at_1_per_μm_eV": 3.39, "onset_above_band_gap_eV": 0.79, "onset_of_direct_absorption_at_10_per_μm_eV": 3.99, "direct_absorption_at_589_nm_per_μm": 0, "efficiency_of_an_ideal_solar_cell_0.5_μm_thick_by_direct_absorption_percent": 1.2}, "structure": {"cell": {"a": 4.497, "b": 5.177, "c": 16.115}, "sites": [["Tl", "4i", 0, 0, 0.3568], ["Hg", "2a", 0, 0, 0], ["Cl", "2d", 0.5, 0, 0.5], ["Cl", "4i", 0, 0, 0.1652], ["F", "2b", 0, 0.5, 0.5]], "relaxed_in": "r²SCAN+rVV10", "starting_structure": "a calculated one from the Alexandria database"}, "ground_state": {"method": "r²SCAN+rVV10", "program": "dft", "energy_above_hull_meV_per_atom": 57, "magnetic_order": "none"}, "notes_on_the_results": {"notes": ["Every transition is moved up by 0.67 eV, which makes the least direct gap 3.39 eV, as in HSE06. The band gap in HSE06 is 2.60 eV, and without phonons nothing is absorbed between the two.", "The transition across r²SCAN+rVV10's least direct gap, at the zone-boundary point k = (0, 0, 1), is allowed: its Kane energy 2|p|²/m is 2.70 eV, as a mean over polarisations (0.00 along a, 0.00 along b and 8.1 along c).", "Some polarisation reaches 1 per μm at 3.39 eV, and at 3.78 eV all of them do, a spread of 0.39 eV. By axis, it is first reached at 3.78 eV along a, 3.74 eV along b and 3.39 eV along c.", "Up to 10 eV, the mean ε₂, smoothed by 0.1 eV, has a peak of 7.2 at 6.7 eV.", "Sunlight (AM1.5G) offers 5.0 mA/cm² above the band gap of 2.60 eV, of which a film 500 nm thick on a mirror, with no reflection at its front, absorbs 0.6 by direct transitions. With only the radiative loss of a perfect absorber with that gap, a film's efficiency would be 1.2%. With so indirect a gap a real film also absorbs with a phonon's help, as silicon does, and could be far more efficient.", "Spin–orbit coupling, which is left out, narrows the band gap by 0.05 eV, but hardly changes the least direct one."]}, "run_times": {"this_property": ["HSE06 single point with band energies (7 atoms, 64 k-points, bands at 3 k-points): 14 s on 16 vCPUs (Intel Xeon).", "r²SCAN+rVV10 single point with independent-particle optics (7 atoms, 120 k-points, 60-point k-mesh for the optics, 72 bands, k·p interpolation between the k-points): 52 s on 4 vCPUs (Intel Xeon).", "r²SCAN+rVV10 single point with independent-particle optics (7 atoms, 120 k-points, 1 k-point for the optics, 16 empty bands): 26 s on 4 vCPUs (Intel Xeon).", "Together these used 8.9 vCPU-minutes."]}}